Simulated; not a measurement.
{"title": "Selective deposition: HfCp(NMe₂)₃ [(cyclopentadienyl)tris(dimethylamido)hafnium] on a layer of the inhibitor IMe [1,3-dimethylimidazol-2-ylidene] on bare Ru(0001)", "layer": {"each_molecule_binds_by": "IMe → C₅H₇N₂* + ½ H₂", "molecules_in_the_full_cell": 6, "molecules_per_nm2": 3.8, "note": "The layer is taken as given here, whether or not it would form and last at a process's temperature."}, "notation": "A star marks what is bound to the surface, and an inhibitor's group is written as its formula in square brackets.", "series": [{"series": "Selective deposition: HfCp(NMe₂)₃ [(cyclopentadienyl)tris(dimethylamido)hafnium] on a layer of IMe [1,3-dimethylimidazol-2-ylidene] on each surface", "what_changes": "the surface"}, {"series": "Selective deposition: each precursor on a layer of IMe [1,3-dimethylimidazol-2-ylidene] on bare Ru(0001)", "what_changes": "the precursor"}, {"series": "Selective deposition: HfCp(NMe₂)₃ [(cyclopentadienyl)tris(dimethylamido)hafnium] on a layer of each inhibitor on bare Ru(0001)", "what_changes": "the inhibitor"}], "method": {"slab": "The slab was cut from the bulk crystal, with 4 atomic layers. The lowest 2 are held at the bulk's places. Its pattern was then repeated in a wider cell. Learned potentials proposed the layer's packing. For this record DFT relaxed all but the 50 held atoms of the slab's 184 (Ru₁₀₀C₃₀H₄₂N₁₂), in a periodic cell of 13.49 by 13.49 Å at 120° (1.57 nm²) that is 32.5 Å high. Those atoms and that height are the full layer's.", "dft": "Plane-wave PAW DFT, with a cutoff of 510 eV (around which the plane waves fade out), a 2×2 mesh of k-points shifted from Γ by 0.5 and 0.5 of a step, Gaussian smearing of 0.2 eV and a dipole correction. Each gas is one molecule in a box, at the same cutoff. Structures were converged on r²SCAN+rVV10's own forces, to 0.05 eV/Å, or at worst 0.1, unless a doubt says otherwise, by our optimiser, in which a learned potential only chooses the next point. Each energy is then a single point with a search for lower electronic states, magnetic ones included. The values in optB88-vdW and rev-vdW-DF2 are such single points on r²SCAN+rVV10's structures, and not those methods' own minima or saddles.", "search": "The structures were proposed by the potential PET-MAD (PET-MAD-S 1.6, learned from r²SCAN without spin), with D3(BJ) added. For binding, the whole precursor was dropped on the layer from up to 26 starts, and the lowest were briefly annealed with the layer. A reaction's own start counts as bound too, unless the potential's way in to it has a hump that would hinder it. A lower start behind such a hump is noted, or listed as a reaction if it binds by over 1.8 eV. Each search's energies count from the lowest, in DFT, of a few forms of the layer alone, among them any lower one that it had itself made. These reactions were searched, unless a note says otherwise: the sort that is fastest on the clean face and up to two others, at the roomiest places that the layer leaves, and the likeliest of a few sorts of attack on the inhibitor. For each, the precursor was lowered into the layer from up to 26 starts, held with its bonds half made, and annealed. The lowest structures were climbed to saddles, or scanned along those bonds. Where the top was low, the precursor was also drawn back out by stages, to look for a higher point on its way in. DFT then converged the best path's top and its products, but didn't follow the path between them. A saddle has a negative curvature in DFT along the reacting bonds, and may have soft unstable motions besides. Where none was reached, the top is a structure that springs held, without the springs' energy, which can lie above or below the true saddle. Where the way in has a top too, the values are for the one whose free energy at 500 K is estimated to be higher, and each rate takes whichever is higher by its own method and temperature. A second learned potential also annealed some of the best structures, and its structure is used where DFT found that clearly lower. A lower pose or path, or another reaction altogether, may exist.", "states": "All of these are r²SCAN+rVV10's, unless a key names another method. An atom's number is its place in the cell, and a bonded neighbour is any atom within about 1.3 times the sum of the covalent radii, which at a saddle can be a mere contact. Energies count from the surface before the step, with any arriving gas far away. Atoms' moments are Hirshfeld's. The dipole is the whole cell's, and is positive where its positive end is on top. The room above a site is the mean distance to the inhibitors' nearest heavy atom from points 1.5, 3 and 4.5 Å above it, each counted up to 6 Å. Positions are those of the precursor and the atoms that hold it, with the vacuum along +z.", "rates": "Rates are by transition-state theory, from each named method's energies on r²SCAN+rVV10's structures, with a value for each temperature. The spread is the range of the methods' logarithms. rev-vdW-DF2 and optB88-vdW are close kin, so their agreement shows little. Gases are ideal, with their translation, rigid rotation, symmetry number and spin. Estimated vibrations come from a rule of ours, which turns a gas's rigid motions into soft vibrations and is fitted to calculated ones, so their prefactors are only typical ones. On 919 calculated states, most of them outside that fit, it misses the free energy's thermal part by 12% on average (about 13-fold in a rate at 280 °C), and by far more with bulky ligands, so it's shifted to match a like calculated state where there is one. For a bulky precursor that is bonded or reacting on an insulator's layer, that shift instead comes from fits of ours to how tightly its structure is held, made on about 4,000 calculated states. With each face left out in turn, they miss those states' thermal part by 5% on average (about threefold in a rate at 250 °C). They're less sure in the most crowded states, and at a top that is no saddle. On a conductor's layer the same fits are used, and are less sure, since they were made on insulators. They're corrected there by half of their mean miss on the clean face, for that precursor or else for others. Every site is taken to cover 0.2 nm², to match the calculated one, to ignore its neighbours and to trap each molecule that strikes it while it's empty. Desorption follows from that by detailed balance. “At once” marks a constant over kT/h, about 10¹³ s⁻¹, where this theory fails and no spread is given. A reaction's rate is how fast an unreacted site is converted for good, if that were its only reaction. A product can fall back until its by-product leaves, or until a further step uses it up, which is assumed to take a second. Only the time that a site spends unreacted is counted, so a rate can exceed that step's. An H atom that splits off an arriving molecule on a metal is assumed not to return. The rate includes the wait for a molecule, so it can't exceed the collisions, and methods that all reach that limit may still differ on the barrier. Tunnelling, other conformers and a weakly bound molecule's free gliding are left out, so the spread isn't the whole error. These are single steps on an ideal face, and not rates of growth."}, "known_errors": ["This method's transition states missed our check against measurements: r²SCAN+rVV10 put 18 of 19, mostly of small molecules on silicon and metals, lower against the gas than experiments do, and was off by 0.38 eV on average (76% of their mean size, or 3.7 decades in a rate at 250 °C), and rev-vdW-DF2 by 0.30 eV (59%). A second check judged r²SCAN+rVV10's mean errors by pass marks that we fixed beforehand. Its measurements are mostly of small molecules, and its desorptions mostly of weakly bound ones, near 200 K. The 55 free-energy barriers to desorption from metals were 22% off, mostly too high, which passes, but is no better than guessing one value for all (rev-vdW-DF2 was 30% off, mostly too low, and misses). Without Au and Ag r²SCAN+rVV10's error is 32%, which would miss. The 31 on bare oxides and graphite were 18% off, which passes (rev-vdW-DF2 was 29% off, and misses). The 20 prefactors of desorption were 1.5 decades off, mostly too high, which only just passes, but is no better than guessing one value for all. The 16 free-energy barriers to a first reaction on metals were 26% off, mostly too low, which misses (rev-vdW-DF2 was 26% off, mostly too low, and misses). The 14 free-energy barriers to a layer's decomposition on metals were 51% off, mostly too high, which misses, and is no better than guessing one value for all (rev-vdW-DF2 was 50% off, and misses). The worst was four times too high, in a perfect layer that left its fragments no free site, and 3 more layers gave no value. The 10 chances that a precursor reacts at a collision were 4.2 decades off, too high in 8, which misses, and is no better than guessing one value for all (rev-vdW-DF2 was 4.0 decades off, too high in 8, and misses). About half of those references are our estimates from the dose that saturates a face, whereas the calculation is for its best site. The 12 chances that H₂ or CH₄ reacts at a collision with a metal were 1.6 decades off, too high in 12, which passes (rev-vdW-DF2 was 1.0 decades off, too high in 10, and passes). The 43 full layers' densities were 27% off, which misses. On metals the outcome was right for 42 of 43 molecules that react on heating, and 18 of 27 that leave whole, which misses. Another 5 of its slowest cases hadn't ended. No rate was checked for a precursor of Mo, Ru or Hf, on a native oxide, or for any precursor on a layer.", "The layer is one packing in a small periodic cell, on an ideal slab, and a missing molecule repeats in every cell. A real layer has a range of gaps, and boundaries and dirt, and can spread aside to make room. A co-reactant can also change it, as by hydrolysing a silane's remaining ligands. So these numbers don't say whether a real film grows. No barrier in a layer has been checked against a measurement.", "Forty cases on layers were searched again, from another seed and with twice the effort. In r²SCAN+rVV10, 76 bound states moved by 0.06 eV on average (5% of the binding), and three were lower by 0.2 to 0.9 eV. 126 reactions' tops moved by 0.15 eV (13% of their mean distance from the gas's level): 12 were lower by 0.2 to 1.3 eV, and 14 higher by 0.2 to 1.0. So the fastest rate at 250 °C moved over a hundredfold on 17 of 75 faces. Both searches share their potentials and their rules for sites, and can miss the same path.", "Outside the rates, energies are electronic ones, extrapolated to no smearing, with no zero-point, thermal or entropy terms and no spin–orbit coupling. They hold for this slab and coverage, and the slab's size wasn't varied for this case.", "These are calculated steps on ideal slabs, and no forecast of whether or where a film grows, even where the methods agree. A rule that we built on such steps called 22 of 50 published cases of selective deposition rightly (44%), where always saying “no selectivity” gets 25."], "on_the_full_layer": {"the_layer_alone": {"room_above_the_roomiest_site_Å": 2.3, "work_function_eV": 1.95, "dipole_e_Å": 2.77}, "binding": {"value": {"quantity": "adsorption energy of the whole precursor, which is negative where it binds", "eV": {"r²SCAN+rVV10": -0.7, "optB88-vdW": -0.86, "rev-vdW-DF2": -0.6}, "agreement": "The slab's 3 methods with dispersion agree on the sign, and span 0.26 eV, or 37% of r²SCAN+rVV10's value."}, "held_by": "no bond or hydrogen bond, going by distances", "shortest_distances_Å": {"its H to an inhibitor's H": 2.1}, "height_of_its_Hf_above_the_undisturbed_layer's_highest_heavy_atom_Å": 4.0, "bader_charge_of_the_bound_molecule_e": -0.02}, "reactions": [{"sort": "scission of one of its C–H bonds", "equation": "HfCp(NMe₂)₃ → C₁₁H₂₂HfN₃* + H*, by C–H scission"}, {"sort": "scission of its Hf–NMe₂ bond", "equation": "HfCp(NMe₂)₃ → Hf(C₅H₅)(NMe₂)₂* + NMe₂*"}], "not_searched": ["No attack on the inhibitor was searched, since none of the usual sorts suits it and this precursor."], "rates": {"celsius": [150, 250, 350], "gas_pressure_Pa": 10, "log10_collisions_with_a_site_per_second": [4.1, 4.1, 4.0], "the_whole_molecule": {"vibrations": "estimated", "entropy_of_adsorption_J_per_mol_K_at_250_C_and_1_bar": -215, "desorption": {"log10_rate_constant_per_second": {"r²SCAN+rVV10": [12.1, "at once", "at once"], "rev-vdW-DF2": ["at once", "at once", "at once"], "optB88-vdW": [10.2, 11.9, 13.1]}}, "log10_share_of_sites_taken_if_it_did_not_react": {"r²SCAN+rVV10": [-8.0, -9.4, -10.3], "rev-vdW-DF2": [-9.2, -10.4, -11.1], "optB88-vdW": [-6.1, -7.9, -9.0], "spread": [3.1, 2.5, 2.1]}}, "reactions": [{"equation": "HfCp(NMe₂)₃ → C₁₁H₂₂HfN₃* + H*, by C–H scission"}, {"equation": "HfCp(NMe₂)₃ → Hf(C₅H₅)(NMe₂)₂* + NMe₂*"}]}}, "on_the_layer_with_one_molecule_missing": {"the_layer_alone": {"room_above_the_roomiest_site_Å": 2.7, "work_function_eV": 2.21, "dipole_e_Å": 2.56}, "binding": {"value": {"quantity": "adsorption energy of the whole precursor, which is negative where it binds", "eV": {"r²SCAN+rVV10": -1.15, "optB88-vdW": -1.31, "rev-vdW-DF2": -0.95}, "agreement": "The slab's 3 methods with dispersion agree on the sign, and span 0.36 eV, or 31% of r²SCAN+rVV10's value."}, "held_by": "no bond or hydrogen bond, going by distances", "shortest_distances_Å": {"its H to an inhibitor's H": 2.09}, "height_of_its_Hf_above_the_undisturbed_layer's_highest_heavy_atom_Å": 2.1, "bader_charge_of_the_bound_molecule_e": -0.04}, "reactions": [{"sort": "scission of one of its C–H bonds", "equation": "HfCp(NMe₂)₃ → C₁₁H₂₂HfN₃* + H*, by C–H scission", "outcome": "DFT converged a saddle, which in the learned potential leads from the whole precursor to the products. On the way in between the inhibitors, the potential found no hump that lay above both its own top of the reaction and a level 1.1 eV under the gas.", "doubts": ["Some of these results are doubtful; see the notes after them."], "values": [{"quantity": "energy of the saddle, from the layer and the gas apart", "eV": {"r²SCAN+rVV10": 0.41, "optB88-vdW": 0.33, "rev-vdW-DF2": 0.63}, "agreement": "The slab's 3 methods with dispersion agree on the sign, and span 0.30 eV, or 73% of r²SCAN+rVV10's value."}, {"quantity": "barrier, from the bound precursor to the saddle", "eV": {"r²SCAN+rVV10": 1.57, "optB88-vdW": 1.64, "rev-vdW-DF2": 1.58}, "agreement": "The slab's 3 methods with dispersion span 0.07 eV, or 4% of r²SCAN+rVV10's value."}, {"quantity": "that top less the same reaction's on the clean face, each from its own reactants apart, in its own cell and at its own best site, which needn't be the same one", "eV": {"r²SCAN+rVV10": 3.47, "optB88-vdW": 2.5, "rev-vdW-DF2": 2.96}, "agreement": "The slab's 3 methods with dispersion agree on the sign, and span 0.97 eV, or 28% of r²SCAN+rVV10's value."}, {"quantity": "reaction energy with all the products on the surface, from the layer and the gas apart", "eV": {"r²SCAN+rVV10": -0.04, "optB88-vdW": -0.09, "rev-vdW-DF2": 0.2}, "agreement": "The slab's 3 methods with dispersion disagree on the sign, and span 0.29 eV, about a value near zero."}], "states": [{"state": "the reaction's top", "energy_eV": 0.41, "lengths_Å": {"C182–H185": 1.88, "H185–Ru86": 1.79, "C182–Ru81": 3.4}, "height_of_its_Hf_above_the_undisturbed_layer's_highest_heavy_atom_Å": 1.5, "bonded_neighbours_Å": {"Ru81": "9 Ru at 2.56 to 2.75", "Ru86": "H185 1.79, 9 Ru at 2.59 to 2.72", "C182": "H187 1.09, H186 1.09, N183 1.35", "H185": "Ru86 1.79"}, "bader_charges_e": {"Ru81": 0.03, "Ru86": 0.01, "C182": 0.5, "H185": -0.21}, "work_function_eV": 1.84, "dipole_e_Å": 2.87}, {"state": "the products on the surface", "energy_eV": -0.04, "lengths_Å": {"C182–H185": 3.57, "H185–Ru86": 1.89, "C182–Ru81": 4.06}, "height_of_its_Hf_above_the_undisturbed_layer's_highest_heavy_atom_Å": 2.1, "bonded_neighbours_Å": {"Ru81": "9 Ru at 2.55 to 2.75", "Ru86": "H185 1.89, 9 Ru at 2.55 to 2.72", "C182": "H187 1.09, H186 1.09, N183 1.35", "H185": "Ru86 1.89, Ru87 1.89, Ru82 1.90"}, "bader_charges_e": {"Ru81": -0.02, "Ru86": 0.04, "C182": 0.43, "H185": -0.31}, "moments_muB": {"cell": 0.81, "Ru81": 0.02, "Ru86": -0.03, "C182": 0.41, "H185": 0.0}, "work_function_eV": 2.01, "dipole_e_Å": 2.73}], "positions_Å": {"the reaction's top": "Ru81 10.79 3.11 12.29; Ru86 9.47 5.41 12.36; Hf171 10.21 5.36 18.26; C172 8.38 6.94 18.94; C173 7.85 6.08 17.95; C174 7.80 4.77 18.51; C175 8.29 4.83 19.83; C176 8.65 6.17 20.10; H177 8.57 8.00 18.83; H178 7.56 6.33 16.95; H179 7.46 3.89 18.00; H180 8.40 3.99 20.50; H181 9.08 6.53 21.02; C182 10.91 4.75 15.27; N183 10.62 5.68 16.20; C184 11.06 7.04 15.88; H185 9.90 4.36 13.74; H186 11.73 4.93 14.57; H187 10.74 3.71 15.53; H188 12.13 7.17 16.07; H189 10.91 7.25 14.80; H190 10.51 7.78 16.47; C191 11.80 3.07 19.76; N192 10.93 3.52 18.71; C193 10.22 2.41 18.10; H194 12.35 3.92 20.18; H195 11.24 2.59 20.58; H196 12.53 2.34 19.39; H197 9.64 1.83 18.84; H198 9.51 2.76 17.33; H199 10.92 1.74 17.59; C200 12.88 6.28 18.66; N201 11.55 6.61 19.13; C202 11.57 7.79 19.96; H203 13.56 6.02 19.49; H204 12.86 5.43 17.97; H205 13.33 7.13 18.11; H206 10.57 8.07 20.28; H207 12.00 8.64 19.42; H208 12.19 7.63 20.86"}, "notes_on_the_results": {"doubts": ["Its product has a HfC₁₁H₂₂N₃ with no bond to the face or the layer. Whether that would stay wasn't calculated."]}}, {"sort": "scission of its Hf–NMe₂ bond", "equation": "HfCp(NMe₂)₃ → Hf(C₅H₅)(NMe₂)₂* + NMe₂*", "outcome": "DFT converged a saddle, which in the learned potential leads from the whole precursor to the products. On the way in between the inhibitors, the potential found no hump that lay above both its own top of the reaction and a level 1.1 eV under the gas.", "doubts": ["Some of these results are doubtful; see the notes after them."], "values": [{"quantity": "energy of the saddle, from the layer and the gas apart", "eV": {"r²SCAN+rVV10": 1.74, "optB88-vdW": 1.77, "rev-vdW-DF2": 2.04}, "agreement": "The slab's 3 methods with dispersion agree on the sign, and span 0.30 eV, or 17% of r²SCAN+rVV10's value."}, {"quantity": "barrier, from the bound precursor to the saddle", "eV": {"r²SCAN+rVV10": 2.89, "optB88-vdW": 3.08, "rev-vdW-DF2": 2.99}, "agreement": "The slab's 3 methods with dispersion span 0.19 eV, or 7% of r²SCAN+rVV10's value."}, {"quantity": "that top less the same reaction's on the clean face, each from its own reactants apart, in its own cell and at its own best site, which needn't be the same one", "eV": {"r²SCAN+rVV10": 4.22, "optB88-vdW": 3.48, "rev-vdW-DF2": 3.82}, "agreement": "The slab's 3 methods with dispersion agree on the sign, and span 0.74 eV, or 18% of r²SCAN+rVV10's value."}, {"quantity": "reaction energy with all the products on the surface, from the layer and the gas apart", "eV": {"r²SCAN+rVV10": 0.69, "optB88-vdW": 0.75, "rev-vdW-DF2": 1.04}, "agreement": "The slab's 3 methods with dispersion agree on the sign, and span 0.35 eV, or 51% of r²SCAN+rVV10's value."}], "states": [{"state": "the reaction's top", "energy_eV": 1.74, "lengths_Å": {"Hf171–N183": 3.1, "N183–Ru90": 2.27}, "height_of_its_Hf_above_the_undisturbed_layer's_highest_heavy_atom_Å": 1.0, "bonded_neighbours_Å": {"Ru90": "N183 2.27, 9 Ru at 2.67 to 2.76", "Hf171": "N192 2.03, N201 2.04, H185 2.12, C176 2.46, C172 2.48, C175 2.51, C173 2.51, C174 2.54", "N183": "C182 1.41, C184 1.43, Ru90 2.27"}, "bader_charges_e": {"Ru90": 0.13, "Hf171": 2.2, "N183": -1.1}, "moments_muB": {"cell": 0.22, "Ru90": -0.01, "Hf171": 0.16, "N183": 0.0}, "work_function_eV": 1.97, "dipole_e_Å": 2.75}, {"state": "the products on the surface", "energy_eV": 0.69, "lengths_Å": {"Hf171–N183": 4.71, "N183–Ru90": 2.15}, "height_of_its_Hf_above_the_undisturbed_layer's_highest_heavy_atom_Å": 2.0, "bonded_neighbours_Å": {"Ru90": "N183 2.15, 9 Ru at 2.60 to 2.77", "Hf171": "N192 2.03, N201 2.04, C176 2.48, C173 2.49, C172 2.50, C175 2.53, C174 2.54, C193 2.82", "N183": "C182 1.46, C184 1.46, Ru90 2.15, Ru86 2.20"}, "bader_charges_e": {"Ru90": 0.14, "Hf171": 1.89, "N183": -1.05}, "moments_muB": {"cell": 0.97, "Ru90": 0.0, "Hf171": 0.71, "N183": 0.0}, "work_function_eV": 2.27, "dipole_e_Å": 2.49}], "notes_on_the_results": {"doubts": ["Its product has a HfC₉H₁₇N₂ with no bond to the face or the layer. Whether that would stay wasn't calculated."]}}], "not_searched": ["No attack on the inhibitor was searched, since none of the usual sorts suits it and this precursor."], "rates": {"celsius": [150, 250, 350], "gas_pressure_Pa": 10, "log10_collisions_with_a_site_per_second": [4.1, 4.1, 4.0], "the_whole_molecule": {"vibrations": "estimated", "entropy_of_adsorption_J_per_mol_K_at_250_C_and_1_bar": -215, "desorption": {"log10_prefactor_per_second_at_250_C": 19.1, "arrhenius_activation_energy_eV_at_250_C": {"r²SCAN+rVV10": 1.04, "rev-vdW-DF2": 0.84, "optB88-vdW": 1.19}, "log10_rate_constant_per_second": {"r²SCAN+rVV10": [6.7, 9.1, 10.7], "rev-vdW-DF2": [9.1, 11.0, 12.3], "optB88-vdW": [4.9, 7.6, 9.4], "spread": [4.2, 3.4, 2.9]}}, "log10_share_of_sites_taken_if_it_did_not_react": {"r²SCAN+rVV10": [-2.6, -5.0, -6.6], "rev-vdW-DF2": [-5.0, -7.0, -8.3], "optB88-vdW": [-0.8, -3.5, -5.4], "spread": [4.2, 3.5, 2.9]}}, "reactions": [{"equation": "HfCp(NMe₂)₃ → C₁₁H₂₂HfN₃* + H*, by C–H scission", "note": "By r²SCAN+rVV10 at 150 °C its H could return within a second, so its rate holds only if that H is carried off.", "vibrations": "estimated", "over_its_transition_state_from_the_bound_molecule": {"log10_prefactor_per_second_at_250_C": 11.7, "arrhenius_activation_energy_eV_at_250_C": {"r²SCAN+rVV10": 1.36, "rev-vdW-DF2": 1.38, "optB88-vdW": 1.43}, "log10_rate_constant_per_second": {"r²SCAN+rVV10": [-4.5, -1.4, 0.7], "rev-vdW-DF2": [-4.7, -1.5, 0.6], "optB88-vdW": [-5.3, -2.1, 0.1], "spread": [0.8, 0.7, 0.6]}}, "log10_reverse_rate_constant_per_second": {"r²SCAN+rVV10": [6.5, 7.6, 8.3], "rev-vdW-DF2": [6.8, 7.8, 8.5], "optB88-vdW": [6.8, 7.9, 8.6], "spread": [0.3, 0.3, 0.3]}, "log10_chance_that_a_colliding_molecule_reacts_before_it_leaves": {"r²SCAN+rVV10": [-11.2, -10.5, -9.9], "rev-vdW-DF2": [-13.8, -12.6, -11.7], "optB88-vdW": [-10.2, -9.7, -9.3], "spread": [3.6, 2.9, 2.4]}, "log10_rate_per_site_per_second_if_it_were_the_only_reaction": {"r²SCAN+rVV10": [-7.0, -6.4, -5.9], "rev-vdW-DF2": [-9.7, -8.5, -7.7], "optB88-vdW": [-6.1, -5.6, -5.2], "spread": [3.6, 2.9, 2.5]}}, {"equation": "HfCp(NMe₂)₃ → Hf(C₅H₅)(NMe₂)₂* + NMe₂*", "note": "By r²SCAN+rVV10 at 250 °C its product mostly falls back, so its rate rests on the assumed further step, and would be higher if that is quicker, as when its parts move apart on the metal or one of them desorbs.", "vibrations": "estimated", "over_its_transition_state_from_the_bound_molecule": {"log10_prefactor_per_second_at_250_C": 10.4, "log10_rate_constant_per_second": {"r²SCAN+rVV10": [-22.8, -16.4, -12.1], "rev-vdW-DF2": [-23.9, -17.4, -12.9], "optB88-vdW": [-25.0, -18.2, -13.6], "spread": [2.2, 1.8, 1.5]}}, "log10_rate_per_site_per_second_if_it_were_the_only_reaction": {"r²SCAN+rVV10": [-25.3, -22.3, -21.3], "rev-vdW-DF2": [-28.9, -25.6, -24.1], "optB88-vdW": [-25.8, -22.8, -21.8], "spread": [3.6, 3.3, 2.8]}}]}}, "run_times": ["annealing of the layer with the learned potential PET-MAD and D3(BJ), 2 runs (170 to 184 atoms): 493 to 916 s each on 16 vCPUs (AMD EPYC).", "search for the precursor's poses on the layer with the learned potential PET-MAD and D3(BJ), 2 runs (208 to 222 atoms): 923 to 1,378 s each on 16 vCPUs (AMD EPYC, Intel Xeon).", "search for the precursor's reaction in the layer with the learned potential PET-MAD and D3(BJ), 4 runs (208 to 222 atoms): 1,740 to 3,572 s each on 16 vCPUs (AMD EPYC, Intel Xeon).", "r²SCAN+rVV10 relaxation of a molecule in the DFT code, with the learned potential PET-MAD choosing the steps (38 atoms): 99 s on 16 vCPUs (AMD EPYC).", "r²SCAN+rVV10 single point of a molecule in the DFT code, with a search for lower electronic states (38 atoms): 65 s on 16 vCPUs (AMD EPYC).", "r²SCAN+rVV10 relaxation, with the learned potential PET-MAD choosing the steps, 10 runs (170 to 222 atoms): 81 to 1,532 s each on 16 vCPUs (AMD EPYC, Intel Xeon).", "anneals by molecular dynamics, and relaxations with a learned potential, and not DFT, 6 runs (208 to 222 atoms): 178 to 239 s each on one shared H100.", "r²SCAN+rVV10 single point, with a search for lower electronic states, 10 runs (170 to 222 atoms): 1,801 to 9,813 s each on 16 vCPUs (AMD EPYC, Intel Xeon).", "r²SCAN+rVV10 held relaxation, with the learned potential PET-MAD choosing the steps, 2 runs (222 atoms): 771 to 774 s each on 16 vCPUs (AMD EPYC, Intel Xeon).", "rev-vdW-DF2 single point, with a search for lower electronic states, 7 runs (170 to 222 atoms): 1,640 to 4,040 s each on 16 vCPUs (AMD EPYC, Intel Xeon).", "optB88-vdW single point, with a search for lower electronic states, 7 runs (170 to 222 atoms): 834 to 3,584 s each on 16 vCPUs (AMD EPYC, Intel Xeon).", "rev-vdW-DF2 single point of a molecule in the DFT code, with a search for lower electronic states (38 atoms): 35 s on 16 vCPUs (AMD EPYC).", "optB88-vdW single point of a molecule in the DFT code, with a search for lower electronic states (38 atoms): 25 s on 16 vCPUs (AMD EPYC).", "r²SCAN+rVV10 search for a saddle in the DFT code, with the learned potential PET-MAD choosing the steps, 3 runs (208 atoms): 544 to 1,595 s each on 16 vCPUs (AMD EPYC, Intel Xeon).", "r²SCAN+rVV10 relaxation, with the learned potential PET-MAD choosing the steps, 2 runs (208 atoms): 1,010 to 1,081 s each on 32 vCPUs (AMD EPYC).", "r²SCAN+rVV10 single point, with a search for lower electronic states, 2 runs (208 atoms): 556 to 981 s each on 32 vCPUs (AMD EPYC).", "rev-vdW-DF2 single point, with a search for lower electronic states, 3 runs (208 atoms): 423 to 1,233 s each on 32 vCPUs (AMD EPYC, Intel Xeon).", "optB88-vdW single point, with a search for lower electronic states, 3 runs (208 atoms): 437 to 627 s each on 32 vCPUs (AMD EPYC, Intel Xeon)."]}